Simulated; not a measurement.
{"material": "amorphous SiO₂/largely crystalline HfO₂ with an oxide layer of 75% U and 25% Al", "family": "dipole layers between amorphous silica and largely crystalline hafnia", "design": {"dopant": "U", "codopant": "Al", "share": 25}, "added_cations_1e14_per_cm2": {"Al": 1.81, "U": 5.44}, "method": "Learned potentials made this structure. NEP89 quenched the two films, and PET-MAD relaxed them, and then, with every mass set to 25 u, melted the middle of the stack at 5000 K, held it at 3200 K for 4.5 ps, cooled it to 1400 K in 9 ps and then to 100 K, and relaxed it. r²SCAN at 500 eV (PAW, Γ point, dipole correction) then relaxed it for up to 12 steps, towards 0.12 eV/Å. Atoms tagged 0 stayed where the potentials put them, and those tagged 2 moved as one body. The undoped stacks' and crystalline oxides' values were calculated beforehand in the DFT code, with the same PAW files. A threshold shift is the vacuum step of a blank, which is the same stack with a layer of HfO₂, less this stack's.", "check_against_measurements": "This method missed its check: for six elements, differences between mean shifts were 0.32 V off, where 0.25 was allowed and predicting no change gives 0.44. That supports a large change's direction, and not its size. The other quantities are unchecked. Measured with Al alone, in other stacks: +40 mV for each 10¹⁴/cm² (Suarez-Segovia et al., IEEE Electron Device Letters), and +0.12 V for 0.56 nm of its oxide (Zheng et al., IEEE Transactions on Electron Devices, 2022). No measured shift was compared for U.", "limits": "There is no silicon channel, gate metal or fixed charge, and the layer was put at the interface by hand. The potentials have no explicit long-range electrostatics. PET-MAD's energies favour large dipoles more than r²SCAN's do, so it probably exaggerates differences between layers. The slab's free faces can set its gap. The melt's height is fixed by an assumed volume for each oxide, which the added thickness mostly repeats.", "note": "This is one small glass. Its step scatters from glass to glass by 0.6 to 1.2 V, depending on the layer, so only the mean of many is a prediction. A state's shares are as the DFT code divides it among the atoms, and another division would give other shares.", "zero_of_the_shifts": "The blank only adds HfO₂ to HfO₂, which should shift nothing, yet its vacuum step lies 0.26 ± 0.05 V from that of the stack with no layer, for an unknown cause. So the zero of these shifts is unsure by about that much, and those from the blank were mostly more negative than the measured ones. This layer's mean shift is negative from the blank and positive from the stack with no layer, so the calculation doesn't show which way it moves a threshold.", "threshold_shift_of_all_cells_V": {"mean": -0.113, "standard_error": 0.063, "cells": 118, "mean_from_the_stack_with_no_layer": 0.161}, "r2SCAN": {"vacuum_step_hafnia_less_silica_eV": -2.639, "slab_gap_eV": 0.962, "highest_filled_state_shares": {"O": 0.78, "Si": 0.02, "Hf": 0.0, "U": 0.2, "Al": 0.0}, "lowest_empty_state_shares": {"O": 0.11, "Si": 0.0, "Hf": 0.0, "U": 0.88, "Al": 0.0}, "threshold_shift_V": 1.3, "largest_force_left_eV_per_angstrom": 0.107, "dopants": {"Al": {"effective_coordination_number": 4.44, "oxygen_bond_angstrom": 1.81, "share_of_its_oxygens_on_Si": 0.33, "share_of_its_oxygens_on_Hf": 0.89}, "U": {"effective_coordination_number": 3.62, "oxygen_bond_angstrom": 1.945, "share_of_its_oxygens_on_Si": 0.27, "share_of_its_oxygens_on_Hf": 0.35}}, "Si_O_Si_bridges": 42, "oxygens_on_one_Si": 12, "O_O_bonds": 0}, "structure_from_the_learned_potentials": {"cell_angstrom": [10.5, 10.5, 31.0], "elements": "O Si O O O O Si O O O Si O O O Si O O Si O Si O Si O O O Si O Si Si O Si Si O O O O Si O O O O O Si O O O O O Si Si Si Si O O O O O O O O Si O O Si Si Si O O Si O Si O Hf O O O Hf Hf Hf O O O Hf Hf O O O Hf Hf O O Hf O O O O Hf O O Hf Hf Hf O O O O O O Hf O Hf O O O O O Hf O Hf Hf O Hf O Hf O O O O O O Hf O Hf O O O O O Hf Hf O O O O O O O O O O U O Al O O O O O O O O O Al O O U U U O O O U U", "tags": "10101111011001011011101010001011110111000010000100101010010000010110110022222221112212211212111112211222112221112121212121212121221122121211121111111111111111111111111111111", "positions_angstrom": [[1.608, 0.822, 19.586], [9.276, 6.598, 9.19], [1.054, 10.412, 10.432], [2.996, 5.014, 5.472], [9.179, 1.019, 10.725], [6.872, 7.695, 11.867], [10.373, 5.35, 12.974], [9.111, 6.431, 12.957], [1.563, 6.036, 7.203], [0.261, 4.893, 11.442], [0.111, 0.85, 11.407], [9.256, 2.443, 7.757], [2.486, 1.594, 9.197], [2.296, 0.039, 14.214], [8.118, 1.306, 7.646], [6.884, 10.482, 11.314], [4.979, 3.246, 12.063], [5.619, 5.34, 8.744], [3.296, 0.456, 11.612], [2.618, 0.271, 10.161], [7.82, 0.786, 17.696], [3.418, 9.474, 7.727], [2.972, 2.371, 13.326], [8.483, 7.932, 8.671], [4.364, 2.624, 21.866], [4.455, 5.193, 6.175], [5.246, 6.572, 5.813], [1.819, 4.564, 6.54], [5.624, 9.71, 14.515], [4.248, 5.209, 7.833], [3.305, 0.787, 13.191], [1.054, 3.696, 10.649], [1.566, 5.179, 18.701], [3.478, 4.935, 13.335], [0.328, 7.123, 9.136], [8.503, 6.147, 10.504], [7.446, 9.208, 12.177], [2.636, 3.918, 11.019], [0.644, 3.569, 9.044], [4.739, 2.2, 7.89], [10.146, 8.079, 6.762], [4.772, 8.794, 7.151], [7.827, 6.389, 11.943], [6.522, 4.073, 8.224], [7.016, 1.912, 6.612], [3.622, 9.763, 9.329], [6.17, 6.789, 8.271], [6.967, 9.477, 13.698], [5.922, 2.996, 7.133], [5.887, 7.631, 6.898], [7.612, 1.269, 10.625], [8.675, 8.676, 7.246], [0.035, 0.379, 12.931], [8.685, 10.321, 7.294], [0.732, 2.332, 11.405], [0.257, 4.085, 6.437], [2.465, 3.141, 7.061], [10.3, 6.721, 17.54], [2.119, 8.528, 7.58], [7.323, 1.287, 9.061], [10.026, 3.853, 7.89], [3.101, 0.407, 6.994], [5.366, 3.873, 5.873], [6.226, 4.009, 11.424], [0.922, 7.451, 7.642], [8.584, 1.519, 18.85], [7.226, 2.778, 11.097], [9.201, 5.213, 8.291], [3.456, 3.632, 12.408], [5.577, 5.045, 10.31], [3.167, 1.871, 7.741], [7.318, 8.254, 6.408], [9.745, 2.516, 23.998], [8.39, 9.52, 25.458], [3.139, 6.016, 25.468], [8.389, 6.016, 25.46], [9.757, 6.015, 23.991], [7.088, 4.263, 25.097], [9.757, 9.517, 23.99], [5.444, 2.099, 18.095], [2.255, 2.345, 17.546], [8.646, 5.439, 19.397], [1.843, 7.766, 25.098], [7.094, 7.766, 25.09], [5.805, 9.571, 18.422], [8.331, 0.78, 23.508], [5.94, 2.518, 25.526], [5.643, 8.161, 16.959], [8.401, 8.038, 21.434], [3.081, 4.258, 23.517], [6.086, 6.358, 18.156], [1.835, 0.768, 25.105], [9.213, 2.368, 21.913], [4.227, 9.438, 21.93], [1.534, 7.692, 19.65], [9.36, 0.509, 19.88], [0.121, 6.118, 19.934], [0.687, 2.516, 25.528], [5.61, 4.264, 23.713], [8.149, 6.163, 17.536], [2.911, 0.862, 21.28], [4.505, 6.016, 23.996], [0.361, 4.264, 23.715], [5.949, 6.021, 25.518], [3.771, 7.592, 12.607], [7.474, 7.73, 16.557], [3.094, 7.768, 23.514], [5.609, 0.77, 23.714], [4.493, 2.518, 24.005], [2.002, 2.728, 20.996], [5.551, 9.377, 20.411], [7.273, 9.976, 21.258], [5.95, 9.515, 25.52], [4.756, 0.327, 13.757], [5.62, 7.768, 23.702], [1.684, 5.914, 21.415], [7.088, 0.769, 25.097], [4.28, 6.039, 21.865], [4.504, 9.518, 23.997], [0.5, 9.604, 19.778], [3.131, 2.519, 25.486], [2.824, 7.73, 21.367], [8.332, 4.257, 23.509], [8.489, 4.132, 21.159], [0.698, 6.02, 25.522], [7.602, 2.378, 19.889], [3.139, 9.519, 25.47], [6.012, 10.179, 16.015], [0.361, 0.77, 23.714], [3.08, 0.78, 23.519], [5.452, 6.019, 20.025], [1.82, 9.55, 21.362], [1.836, 4.263, 25.104], [8.382, 2.518, 25.477], [10.423, 3.962, 20.185], [0.372, 7.767, 23.705], [9.985, 4.061, 13.845], [8.345, 7.768, 23.504], [5.481, 2.674, 19.936], [3.037, 4.352, 21.48], [1.757, 8.333, 15.49], [0.697, 9.514, 25.521], [4.615, 0.766, 20.204], [9.361, 6.05, 21.783], [6.531, 4.444, 20.827], [0.986, 6.318, 13.646], [0.934, 9.358, 17.817], [4.913, 8.265, 14.993], [9.53, 8.916, 14.937], [3.546, 7.587, 17.467], [9.464, 3.092, 15.677], [3.525, 10.301, 16.895], [8.651, 0.641, 21.631], [9.698, 2.441, 18.125], [2.713, 5.928, 15.697], [6.989, 5.068, 12.383], [9.024, 8.996, 12.04], [1.379, 8.531, 12.312], [6.642, 7.518, 20.75], [9.669, 9.626, 21.923], [0.402, 3.936, 16.458], [0.288, 0.997, 15.869], [6.118, 0.623, 17.472], [9.558, 7.988, 19.85], [8.183, 4.68, 16.37], [1.88, 0.223, 16.322], [3.113, 6.838, 14.077], [1.704, 7.213, 17.311], [4.25, 7.748, 19.962], [8.12, 2.15, 14.985], [4.185, 4.316, 19.753], [0.1, 8.795, 13.521], [1.157, 3.075, 18.857]]}, "structure_after_r2SCAN": {"cell_angstrom": [10.5, 10.5, 31.0], "elements": "O Si O O O O Si O O O Si O O O Si O O Si O Si O Si O O O Si O Si Si O Si Si O O O O Si O O O O O Si O O O O O Si Si Si Si O O O O O O O O Si O O Si Si Si O O Si O Si O Hf O O O Hf Hf Hf O O O Hf Hf O O O Hf Hf O O Hf O O O O Hf O O Hf Hf Hf O O O O O O Hf O Hf O O O O O Hf O Hf Hf O Hf O Hf O O O O O O Hf O Hf O O O O O Hf Hf O O O O O O O O O O U O Al O O O O O O O O O Al O O U U U O O O U U", "tags": "10101111011001011011101010001011110111000010000100101010010000010110110022222221112212211212111112211222112221112121212121212121221122121211121111111111111111111111111111111", "positions_angstrom": [[1.709, 1.03, 19.64], [9.276, 6.598, 9.19], [1.082, 10.4, 10.483], [2.996, 5.014, 5.472], [9.208, 1.062, 10.742], [6.924, 7.73, 11.916], [10.418, 5.4, 12.983], [9.143, 6.452, 12.988], [1.563, 6.036, 7.203], [0.284, 4.905, 11.469], [0.145, 0.886, 11.41], [9.256, 2.443, 7.757], [2.486, 1.594, 9.197], [2.38, 0.303, 14.344], [8.118, 1.306, 7.646], [6.919, 10.503, 11.316], [4.999, 3.346, 12.096], [5.619, 5.34, 8.744], [3.303, 0.533, 11.635], [2.638, 0.284, 10.172], [7.926, 0.914, 17.773], [3.418, 9.474, 7.727], [2.974, 2.532, 13.291], [8.483, 7.932, 8.671], [4.465, 2.827, 21.934], [4.455, 5.193, 6.175], [5.246, 6.572, 5.813], [1.819, 4.564, 6.54], [5.647, 9.885, 14.525], [4.248, 5.209, 7.833], [3.34, 0.958, 13.192], [1.074, 3.725, 10.632], [1.707, 5.384, 18.741], [3.454, 5.11, 13.257], [0.328, 7.123, 9.136], [8.535, 6.17, 10.527], [7.479, 9.25, 12.203], [2.657, 3.995, 10.968], [0.644, 3.569, 9.044], [4.739, 2.2, 7.89], [10.146, 8.079, 6.762], [4.772, 8.794, 7.151], [7.866, 6.418, 11.962], [6.522, 4.073, 8.224], [7.016, 1.912, 6.612], [3.622, 9.763, 9.329], [6.17, 6.789, 8.271], [6.965, 9.566, 13.704], [5.922, 2.996, 7.133], [5.887, 7.631, 6.898], [7.636, 1.29, 10.619], [8.675, 8.676, 7.246], [0.108, 0.449, 12.954], [8.685, 10.321, 7.294], [0.784, 2.359, 11.399], [0.257, 4.085, 6.437], [2.465, 3.141, 7.061], [10.389, 6.91, 17.63], [2.119, 8.528, 7.58], [7.323, 1.287, 9.061], [10.026, 3.853, 7.89], [3.101, 0.407, 6.994], [5.366, 3.873, 5.873], [6.265, 4.047, 11.423], [0.922, 7.451, 7.642], [8.673, 1.661, 18.929], [7.233, 2.794, 11.099], [9.201, 5.213, 8.291], [3.475, 3.774, 12.364], [5.607, 5.078, 10.318], [3.167, 1.871, 7.741], [7.318, 8.254, 6.408], [9.863, 2.735, 24.07], [8.508, 9.739, 25.531], [3.257, 6.235, 25.541], [8.507, 6.234, 25.532], [9.876, 6.234, 24.064], [7.206, 4.482, 25.17], [9.875, 9.736, 24.062], [5.584, 2.272, 18.143], [2.431, 2.541, 17.639], [8.739, 5.687, 19.476], [1.961, 7.984, 25.17], [7.212, 7.985, 25.162], [5.901, 9.745, 18.457], [8.449, 0.999, 23.58], [6.058, 2.737, 25.598], [5.684, 8.346, 16.973], [8.515, 8.257, 21.509], [3.199, 4.477, 23.589], [6.185, 6.575, 18.233], [1.953, 0.987, 25.178], [9.344, 2.579, 21.972], [4.361, 9.657, 21.995], [1.661, 7.89, 19.712], [9.465, 0.675, 19.959], [0.242, 6.337, 19.988], [0.805, 2.735, 25.6], [5.728, 4.482, 23.786], [8.245, 6.395, 17.596], [3.029, 1.08, 21.328], [4.623, 6.235, 24.068], [0.48, 4.482, 23.787], [6.068, 6.24, 25.59], [4.012, 7.61, 12.502], [7.503, 7.897, 16.561], [3.212, 7.987, 23.586], [5.727, 0.989, 23.786], [4.611, 2.736, 24.077], [2.136, 2.966, 20.979], [5.669, 9.576, 20.459], [7.389, 10.181, 21.328], [6.069, 9.733, 25.592], [4.8, 0.505, 13.75], [5.738, 7.986, 23.774], [1.815, 6.116, 21.475], [7.206, 0.988, 25.169], [4.41, 6.25, 21.937], [4.623, 9.737, 24.07], [0.624, 9.803, 19.853], [3.249, 2.738, 25.558], [2.948, 7.939, 21.426], [8.45, 4.476, 23.582], [8.616, 4.357, 21.22], [0.816, 6.238, 25.594], [7.702, 2.533, 19.961], [3.257, 9.738, 25.542], [6.053, 10.373, 16.024], [0.479, 0.989, 23.787], [3.198, 0.999, 23.591], [5.587, 6.228, 20.092], [1.952, 9.764, 21.426], [1.954, 4.482, 25.177], [8.5, 2.737, 25.549], [10.535, 4.19, 20.188], [0.49, 7.986, 23.777], [10.105, 4.144, 13.941], [8.463, 7.987, 23.576], [5.6, 2.872, 19.966], [3.175, 4.568, 21.543], [1.686, 8.56, 15.575], [0.815, 9.732, 25.593], [4.72, 0.97, 20.255], [9.49, 6.257, 21.856], [6.67, 4.639, 20.884], [1.028, 6.39, 13.636], [1.04, 9.534, 17.893], [4.893, 8.469, 15.019], [9.416, 9.076, 14.933], [3.648, 7.722, 17.557], [9.558, 3.245, 15.783], [3.579, 10.415, 16.951], [8.765, 0.852, 21.699], [9.8, 2.584, 18.226], [2.754, 6.239, 15.684], [7.044, 5.086, 12.39], [9.068, 9.058, 12.1], [1.663, 8.662, 12.678], [6.762, 7.734, 20.824], [9.787, 9.842, 22.005], [0.531, 4.043, 16.62], [0.311, 1.125, 15.976], [6.228, 0.783, 17.498], [9.682, 8.199, 19.936], [8.315, 4.85, 16.514], [1.943, 0.407, 16.406], [3.104, 7.047, 13.917], [1.808, 7.385, 17.303], [4.372, 7.958, 20.034], [8.153, 2.395, 15.123], [4.329, 4.53, 19.817], [0.105, 8.915, 13.629], [1.262, 3.299, 18.86]]}, "run_times": ["melt and quench of 2 cells with the learned potential PET-MAD, 64 runs (173 atoms): 2,999 to 6,741 s each on 4 vCPUs (AMD EPYC, Intel Xeon).", "r²SCAN relaxation, 126 runs (173 atoms): 633 to 6,068 s each on 16 vCPUs (AMD EPYC, Intel Xeon).", "HSE06 single point, 4 runs (173 atoms): 687 to 966 s each on 16 vCPUs (AMD EPYC, Intel Xeon)."]}